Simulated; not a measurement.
{"formula": "SrZnB2O5", "space_group": "C2", "property": "phonon spectrum", "method": {"name": "harmonic phonons by finite displacements in r²SCAN", "program": "The DFT code for the forces and phonopy 4.13 for the dynamical matrices, with our own scripts for the force constants, their interpolation and the sums", "known_error": "In our tests of r²SCAN on insulators without moments, the highest optical frequency at Γ, without any longitudinal shift, was typically 1.3% from the measured one (91 crystals) and the entropy at 298 K 1.2% (62), with nine in ten within about 6 and 4%, but one soft polar mode was 30% too low. Those tests had phonopy's usual interpolation, and not this one, which hasn't been tested against measurement. It's least sure for the softest sound waves, which it can make too stiff or too soft, and so for the displacements, above all in layers, chains or molecules."}, "notes": ["The force constants are from frozen waves at 9 distinct wavevectors, on a superlattice that is at least 10 Å across. One further wave was calculated apart, and the interpolation doesn't use it.", "The LO–TO splitting is from Born charges and ε∞ found by perturbation theory with r²SCAN.", "The optical frequencies at Γ are without the shift of the longitudinal modes.", "The sums over the modes are given whether or not the crystal survives to each temperature, and leave out anharmonicity and thermal expansion.", "An instability between the calculated wavevectors could be missed, as could a weak one to a uniform strain.", "The Debye temperature is that of a Debye spectrum with the same mean frequency, and can lie far from the usual one, which rests on the sound waves.", "Wavevectors q are in the reciprocal axes of the conventional cell. After ≡ comes the shortest equivalent one.", "The remaining notes are on the crystal's structure and ground state.", "The gap in r²SCAN is typically 20 to 30% too narrow, by our tests."], "values": {"has_imaginary_modes": false, "highest_frequency_cm-1": 1497, "optical_frequencies_at_gamma_cm-1": [105, 108, 148, 165, 179, 185, 217, 234, 272, 330, 407, 439, 467, 483, 629, 664, 715, 738, 835, 1001, 1158, 1283, 1349, 1364], "highest_longitudinal_frequency_at_gamma_cm-1": 1494, "frequencies_at_zone_boundary_cm-1": {"q = (1, 0, 1/2) ≡ (0, 1, 1/2)": [36, 86, 122, 137, 156, 159, 178, 193, 208, 233, 244, 295, 327, 367, 398, 479, 484, 650, 661, 727, 753, 828, 1004, 1172, 1283, 1343, 1404], "q = (1, 0, 0) ≡ (0, 1, 0)": [38, 85, 103, 109, 119, 165, 176, 182, 208, 218, 266, 277, 334, 388, 427, 472, 491, 645, 657, 715, 738, 836, 1002, 1181, 1284, 1318, 1497], "q = (1/2, 1/2, 1/2)": [43, 71, 107, 113, 138, 149, 186, 193, 203, 223, 243, 282, 316, 395, 419, 477, 483, 646, 667, 723, 754, 829, 1003, 1178, 1283, 1348, 1385], "q = (0, 0, 1/2)": [66, 83, 88, 111, 119, 160, 168, 185, 205, 236, 253, 259, 320, 404, 424, 478, 479, 632, 667, 727, 758, 835, 1005, 1169, 1280, 1357, 1361], "q = (1/2, 1/2, 0)": [73, 77, 88, 110, 143, 152, 171, 187, 198, 213, 255, 287, 324, 400, 436, 470, 487, 650, 664, 720, 736, 828, 1003, 1208, 1286, 1370, 1412]}, "dispersion_cm-1": {"(ζ, 0, 0)": {"ζ = 0": [0, 0, 0, 105, 108, 150, 171, 185, 204, 234, 238, 273, 330, 407, 462, 471, 483, 645, 664, 724, 738, 835, 1002, 1257, 1283, 1364, 1364], "ζ = 1/2*": [71, 72, 89, 127, 133, 142, 167, 175, 201, 226, 257, 281, 322, 397, 438, 475, 488, 651, 661, 721, 737, 829, 1004, 1227, 1288, 1344, 1417], "ζ = 1": [38, 85, 103, 109, 119, 165, 176, 182, 208, 218, 266, 277, 334, 388, 427, 472, 491, 645, 657, 715, 738, 836, 1002, 1181, 1284, 1318, 1497]}, "(0, ζ, 0)": {"ζ = 0": [0, 0, 0, 105, 123, 148, 165, 179, 189, 217, 272, 285, 340, 429, 439, 467, 491, 629, 665, 715, 738, 836, 1001, 1158, 1289, 1349, 1494], "ζ = 1/2*": [28, 58, 101, 105, 137, 141, 161, 181, 193, 215, 277, 278, 336, 416, 428, 466, 490, 638, 661, 715, 738, 837, 1001, 1168, 1286, 1335, 1495], "ζ = 1": [38, 85, 103, 109, 119, 165, 176, 182, 208, 218, 266, 277, 334, 388, 427, 472, 491, 645, 657, 715, 738, 836, 1002, 1181, 1284, 1318, 1497]}, "(0, 0, ζ)": {"ζ = 0": [0, 0, 0, 105, 108, 164, 172, 185, 188, 234, 248, 290, 330, 407, 439, 470, 483, 634, 664, 738, 746, 835, 1001, 1176, 1283, 1364, 1365], "ζ = 1/4": [42, 59, 82, 101, 130, 152, 173, 182, 198, 232, 252, 271, 326, 407, 431, 474, 481, 632, 666, 731, 754, 835, 1003, 1173, 1282, 1360, 1363], "ζ = 1/2": [66, 83, 88, 111, 119, 160, 168, 185, 205, 236, 253, 259, 320, 404, 424, 478, 479, 632, 667, 727, 758, 835, 1005, 1169, 1280, 1357, 1361]}}, "density_of_states": {"bin_width_cm-1": 100, "percent_of_modes": [9, 22, 13, 6, 12, 0, 7, 7, 4, 0, 4, 3, 4, 5, 2]}, "mean_frequency_cm-1": 514, "mean_frequency_by_element_cm-1": {"Sr": 127, "Zn": 184, "B": 904, "O": 502}, "debye_temperature_of_the_mean_frequency_K": 987, "widest_gap_cm-1": 164, "branch_groups": [{"branches": 12, "range_cm-1": [0, 295], "kinetic_energy_percent": {"O": 47, "Sr": 25, "Zn": 21}}, {"branches": 1, "range_cm-1": [316, 340], "kinetic_energy_percent": {"O": 88}}, {"branches": 4, "range_cm-1": [367, 494], "kinetic_energy_percent": {"O": 78, "B": 12}}, {"branches": 2, "range_cm-1": [629, 668], "kinetic_energy_percent": {"O": 85, "B": 14}}, {"branches": 2, "range_cm-1": [715, 760], "kinetic_energy_percent": {"B": 71, "O": 29}}, {"branches": 1, "range_cm-1": [827, 837], "kinetic_energy_percent": {"O": 85, "B": 14}}, {"branches": 1, "range_cm-1": [1001, 1005], "kinetic_energy_percent": {"O": 98}}, {"branches": 1, "range_cm-1": [1158, 1265], "kinetic_energy_percent": {"B": 62, "O": 38}}, {"branches": 1, "range_cm-1": [1277, 1299], "kinetic_energy_percent": {"B": 71, "O": 29}}, {"branches": 2, "range_cm-1": [1318, 1497], "kinetic_energy_percent": {"B": 74, "O": 26}}], "zero_point_energy_meV_per_atom": 95.7, "vibrational_free_energy_meV_per_atom": {"50 K": 95, "100 K": 94, "200 K": 84, "298 K": 68, "600 K": -10, "1000 K": -166}, "vibrational_entropy_J_per_K_mol_atoms": {"50 K": 1.7, "100 K": 5.4, "200 K": 12.5, "298 K": 18.2, "600 K": 31.3, "1000 K": 42.7}, "isochoric_heat_capacity_J_per_K_mol_atoms": {"50 K": 3.3, "100 K": 7.6, "200 K": 12.8, "298 K": 16.1, "600 K": 21.1, "1000 K": 23.3}, "isochoric_specific_heat_at_298_K_J_per_g_K": 0.568, "mean_on_site_force_constant_N_per_m": {"Sr": 102, "Zn": 196, "B": 635, "O": 350}, "rms_displacement_along_one_axis_at_298_K_Å": {"Sr": 0.101, "Zn": 0.11, "B": 0.092, "O": 0.108}, "rms_displacement_along_one_axis_at_0_K_Å": {"Sr": 0.043, "Zn": 0.047, "B": 0.055, "O": 0.061}, "rms_displacement_by_axis_at_298_K_Å": {"Sr": {"a": 0.091, "b": 0.117, "c": 0.092}, "Zn": {"a": 0.086, "b": 0.084, "c": 0.15}, "B": {"a": 0.082, "b": 0.084, "c": 0.107}, "O": {"a": 0.095, "b": 0.096, "c": 0.128}}}, "structure": {"cell": {"a": 6.214, "b": 9.062, "c": 3.816, "beta": 98.05}, "sites": [["Sr", "2a", 0, 0, 0], ["Zn", "2b", 0, 0.4157, 0.5], ["B", "4c", 0.1789, 0.7046, 0.3702], ["O", "2b", 0, 0.7716, 0.5], ["O", "4c", 0.1991, 0.2922, 0.8123], ["O", "4c", 0.226, 0.5591, 0.4235]], "relaxed_in": "r²SCAN", "starting_structure": "a calculated one, made by putting other elements into a structure from the Materials Project or the Crystallography Open Database and relaxing it with the learned potential PET-OMat"}, "ground_state": {"method": "r²SCAN", "program": "dft", "energy_above_hull_meV_per_atom": 23, "magnetic_order": "none"}, "notes_on_the_results": {"notes": ["For the interpolation, each force constant, apart from the dipoles' part, which is summed by Ewald's method, is shared among its pair's periodic images, with weights that fall as the seventh power of their distance, and the shares are then adjusted to meet Born and Huang's conditions of rotational invariance and zero stress. That leaves the modes at the superlattice's own wavevectors as they were calculated.", "Calculated apart, the lowest mode is 16 cm⁻¹ at q = (0, 1/4, 0), where the interpolation gives 15.", "The zone's boundary is listed only where a wave doubles the cell. The softest mode there has 66% of its kinetic energy on Sr and 27% on O. Sr moves furthest.", "The dispersion's lines are in the reciprocal axes of the conventional cell, and run from Γ up to the wave that doubles the primitive cell. A point with * is interpolated, which is least sure for the lowest branches, and can make a real mode imaginary, or an imaginary one real. At ζ = 0 the longitudinal modes have their shift for that direction."]}, "run_times": {"this_property": ["r²SCAN single point, 129 runs: from 8 s (9 atoms, 128 k-points) to 27 s (18 atoms, 64 k-points) on 4 vCPUs (AMD EPYC), summing to 37 min.", "r²SCAN single point, 70 runs: from 13 s (36 atoms, 32 k-points) to 37 s (72 atoms, 21 k-points) on 16 vCPUs (AMD EPYC), summing to 22 min.", "r²SCAN DFPT permittivity and Born charges with their ground state (9 atoms, 96 k-points, further k-points of its own for the field's response): 11 s on 4 vCPUs (Intel Xeon 6975P-C).", "phonopy, phonon spectrum and thermal properties from given force constants (9 atoms): 3 s on 4 vCPUs (Intel Xeon).", "phonopy, phonon spectrum and thermal properties from given force constants (9 atoms): 12 s on 1 vCPU (Intel Xeon).", "phonopy, phonon density of states from given force constants (9 atoms): 5 s on 1 vCPU (Intel Xeon).", "phonopy, phonon dispersion from given force constants (9 atoms): 1 s on 1 vCPU (Intel Xeon).", "Together these used 8.2 vCPU-hours."]}}